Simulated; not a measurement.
{"formula": "La2Bi4O9", "space_group": "P-3c1", "property": "phonon spectrum", "method": {"name": "harmonic phonons by finite displacements in r²SCAN", "program": "Our DFT code for the forces and phonopy 4.13 for the interpolation, with our own scripts for the force constants and sums", "known_error": "In our tests of r²SCAN, 11 of 136 crystals with a measured structure had an imaginary mode, and in 7 crystals whose lowest mode was at 20i to 73i cm⁻¹, VASP's lay within 9 cm⁻¹ of it."}, "notes": ["The force constants are from frozen waves at 4 distinct wavevectors, on a superlattice that is at least 12 Å across.", "The LO–TO splitting is from Born charges and ε∞ found by perturbation theory in our DFT code with r²SCAN.", "The zone's boundary is listed only where a wave doubles the cell.", "The dispersion's lines are in the reciprocal axes of the conventional cell, and run from Γ up to the wave that doubles the primitive cell. A point with * is interpolated, which is least sure for the lowest branches, and can make a real mode imaginary. At ζ = 0 the longitudinal modes have their shift for that direction.", "A negative frequency is an imaginary one.", "The vibrations are calculated without spin–orbit coupling, which can shift them with such heavy atoms.", "The remaining notes are on the crystal's structure and ground state.", "With spin–orbit coupling a gap in r²SCAN is usually too narrow, so it needn't be nearer the real one than the gap without."], "caution": "Some of these results are doubtful; see the notes after them.", "values": {"has_imaginary_modes": true, "most_imaginary_frequency_cm-1": -92, "most_imaginary_at": "L", "highest_frequency_cm-1": 587, "optical_frequencies_at_gamma_cm-1": [-35, 20, 20, 32, 32, 41, 43, 47, 47, 48, 48, 72, 73, 73, 83, 87, 87, 100, 100, 102, 129, 129, 133, 133, 134, 139, 145, 149, 149, 161, 161, 163, 163, 174, 177, 177, 181, 184, 187, 191, 191, 191, 191, 214, 220, 225, 225, 227, 232, 241, 241, 259, 259, 268, 268, 286, 286, 300, 300, 304, 304, 307, 315, 315, 321, 321, 321, 321, 332, 367, 406, 406, 407, 407, 418, 418, 420, 420, 443, 456, 461, 461, 474, 530, 541, 566, 587], "frequencies_at_zone_boundary_cm-1": {"L": [-92, -92, -50, -50, 18, 18, 46, 46, 58, 58, 59, 59, 63, 63, 69, 69, 70, 70, 76, 76, 83, 83, 89, 89, 103, 103, 119, 119, 122, 122, 132, 132, 143, 143, 154, 154, 166, 166, 173, 173, 178, 178, 184, 184, 195, 195, 198, 198, 212, 212, 233, 233, 245, 245, 261, 261, 271, 271, 274, 274, 284, 284, 304, 304, 323, 323, 337, 337, 349, 349, 351, 351, 355, 355, 412, 412, 413, 413, 450, 450, 456, 456, 498, 498, 518, 518, 532, 532, 544, 544], "M": [-90, -86, -64, -32, 10, 22, 42, 49, 52, 54, 61, 63, 64, 65, 66, 69, 69, 73, 76, 78, 83, 85, 86, 91, 102, 105, 114, 114, 121, 123, 128, 129, 140, 151, 155, 159, 164, 164, 178, 178, 179, 181, 181, 185, 191, 192, 194, 198, 200, 205, 242, 242, 249, 253, 254, 256, 260, 274, 275, 278, 278, 297, 302, 312, 313, 317, 340, 342, 343, 350, 350, 351, 353, 357, 412, 412, 412, 413, 446, 453, 454, 460, 496, 501, 510, 524, 529, 541, 542, 543], "A": [20, 20, 20, 20, 29, 29, 34, 34, 34, 34, 46, 46, 62, 62, 62, 62, 91, 91, 94, 94, 94, 94, 126, 126, 132, 132, 132, 132, 138, 138, 152, 152, 152, 152, 171, 171, 171, 171, 174, 174, 191, 191, 191, 191, 199, 199, 213, 213, 233, 233, 233, 233, 262, 262, 264, 264, 264, 264, 289, 289, 289, 289, 314, 314, 314, 314, 319, 319, 319, 319, 354, 354, 406, 406, 406, 406, 419, 419, 419, 419, 440, 440, 461, 461, 477, 477, 535, 535, 586, 586]}, "dispersion_cm-1": {"(ζ, 0, 0)": {"ζ = 0": [-35, 0, 0, 0, 20, 20, 32, 34, 41, 43, 47, 48, 48, 48, 72, 73, 73, 83, 87, 94, 100, 100, 102, 129, 133, 133, 134, 139, 141, 145, 149, 149, 161, 161, 163, 163, 174, 177, 181, 184, 187, 191, 191, 191, 191, 214, 220, 223, 225, 227, 232, 241, 241, 259, 259, 268, 268, 276, 286, 300, 300, 304, 304, 307, 315, 315, 315, 321, 321, 321, 332, 366, 367, 406, 407, 407, 418, 418, 420, 420, 443, 456, 461, 461, 474, 530, 530, 541, 566, 587], "ζ = 1/4*": [-58, -49, -36, -15, 25, 26, 31, 46, 49, 50, 57, 59, 62, 65, 70, 74, 78, 82, 84, 89, 91, 95, 97, 100, 110, 111, 123, 127, 133, 133, 144, 147, 149, 152, 156, 159, 162, 167, 170, 178, 181, 185, 190, 194, 199, 204, 213, 215, 218, 226, 235, 241, 241, 243, 245, 259, 263, 274, 277, 278, 291, 294, 295, 307, 311, 317, 329, 330, 335, 342, 348, 355, 356, 383, 408, 410, 415, 418, 434, 452, 457, 460, 471, 478, 489, 527, 530, 542, 558, 569], "ζ = 1/2": [-90, -86, -64, -32, 10, 22, 42, 49, 52, 54, 61, 63, 64, 65, 66, 69, 69, 73, 76, 78, 83, 85, 86, 91, 102, 105, 114, 114, 121, 123, 128, 129, 140, 151, 155, 159, 164, 164, 178, 178, 179, 181, 181, 185, 191, 192, 194, 198, 200, 205, 242, 242, 249, 253, 254, 256, 260, 274, 275, 278, 278, 297, 302, 312, 313, 317, 340, 342, 343, 350, 350, 351, 353, 357, 412, 412, 412, 413, 446, 453, 454, 460, 496, 501, 510, 524, 529, 541, 542, 543]}, "(ζ, ζ, 0)": {"ζ = 0": [-35, 0, 0, 0, 20, 20, 32, 34, 41, 43, 47, 48, 48, 48, 72, 73, 73, 83, 87, 94, 100, 100, 102, 129, 133, 133, 134, 139, 141, 145, 149, 149, 161, 161, 163, 163, 174, 177, 181, 184, 187, 191, 191, 191, 191, 214, 220, 223, 225, 227, 232, 241, 241, 259, 259, 268, 268, 276, 286, 300, 300, 304, 304, 307, 315, 315, 315, 321, 321, 321, 332, 366, 367, 406, 407, 407, 418, 418, 420, 420, 443, 456, 461, 461, 474, 530, 530, 541, 566, 587], "ζ = 1/3*": [-57, 15, 15, 24, 37, 37, 51, 51, 59, 59, 59, 60, 62, 62, 66, 66, 66, 78, 81, 84, 84, 86, 89, 89, 97, 99, 99, 101, 123, 123, 123, 152, 152, 158, 160, 160, 165, 172, 172, 179, 179, 180, 187, 187, 191, 199, 199, 200, 212, 212, 228, 228, 244, 245, 250, 250, 264, 265, 266, 266, 291, 291, 300, 303, 303, 312, 320, 344, 344, 345, 355, 355, 359, 371, 399, 399, 401, 401, 453, 453, 459, 459, 505, 518, 523, 525, 525, 533, 533, 541], "ζ = 1/2": [-90, -86, -64, -32, 10, 22, 42, 49, 52, 54, 61, 63, 64, 65, 66, 69, 69, 73, 76, 78, 83, 85, 86, 91, 102, 105, 114, 114, 121, 123, 128, 129, 140, 151, 155, 159, 164, 164, 178, 178, 179, 181, 181, 185, 191, 192, 194, 198, 200, 205, 242, 242, 249, 253, 254, 256, 260, 274, 275, 278, 278, 297, 302, 312, 313, 317, 340, 342, 343, 350, 350, 351, 353, 357, 412, 412, 412, 413, 446, 453, 454, 460, 496, 501, 510, 524, 529, 541, 542, 543]}, "(0, 0, ζ)": {"ζ = 0": [0, 0, 0, 20, 20, 32, 32, 41, 43, 47, 47, 48, 48, 58, 72, 73, 73, 87, 87, 100, 100, 102, 113, 129, 129, 133, 133, 134, 139, 145, 149, 149, 161, 161, 163, 163, 174, 177, 177, 181, 187, 191, 191, 191, 191, 198, 214, 225, 225, 227, 232, 241, 241, 259, 259, 268, 268, 286, 286, 290, 300, 300, 304, 304, 315, 315, 321, 321, 321, 321, 332, 367, 406, 406, 407, 407, 418, 418, 420, 420, 438, 443, 461, 461, 474, 479, 530, 541, 585, 587], "ζ = 1/4*": [10, 10, 16, 24, 24, 30, 30, 38, 41, 41, 44, 52, 54, 54, 70, 70, 80, 90, 90, 98, 98, 99, 116, 130, 130, 133, 133, 133, 138, 141, 149, 149, 157, 157, 166, 166, 172, 175, 175, 179, 191, 191, 192, 192, 193, 199, 213, 219, 227, 227, 239, 239, 244, 260, 260, 268, 268, 280, 286, 286, 295, 295, 309, 309, 315, 315, 320, 320, 321, 321, 340, 363, 406, 406, 407, 407, 419, 419, 420, 420, 438, 442, 461, 461, 475, 479, 532, 539, 585, 587], "ζ = 1/2": [20, 20, 20, 20, 29, 29, 34, 34, 34, 34, 46, 46, 62, 62, 62, 62, 91, 91, 94, 94, 94, 94, 126, 126, 132, 132, 132, 132, 138, 138, 152, 152, 152, 152, 171, 171, 171, 171, 174, 174, 191, 191, 191, 191, 199, 199, 213, 213, 233, 233, 233, 233, 262, 262, 264, 264, 264, 264, 289, 289, 289, 289, 314, 314, 314, 314, 319, 319, 319, 319, 354, 354, 406, 406, 406, 406, 419, 419, 419, 419, 440, 440, 461, 461, 477, 477, 535, 535, 586, 586]}}, "density_of_states": {"bin_width_cm-1": 40, "percent_of_modes": [3, 13, 10, 8, 12, 8, 8, 7, 7, 2, 4, 5, 3, 5, 1], "percent_imaginary": 3.9}, "mean_frequency_cm-1": null, "zero_point_energy_meV_per_atom": null, "vibrational_entropy_J_per_K_mol_atoms": null, "isochoric_heat_capacity_J_per_K_mol_atoms": null}, "structure": {"cell": {"a": 6.259, "c": 14.813}, "sites": [["La", "4c", 0, 0, 0.1339], ["Bi", "4d", "1/3", "2/3", 0.0263], ["Bi", "4d", "1/3", "2/3", 0.3062], ["O", "6f", 0.2822, 0, 0.25], ["O", "12g", 0.0901, 0.3944, 0.9251]], "relaxed_in": "r²SCAN", "starting_structure": "a calculated one from the Alexandria database"}, "ground_state": {"method": "r²SCAN", "program": "our DFT code", "energy_above_hull_meV_per_atom": 111, "magnetic_order": "none"}, "notes_on_the_results": {"notes": ["There are imaginary modes at 3 of the 4 wavevectors that were calculated. The lowest calculated mode is 92i cm⁻¹ at L. It has 83% of its kinetic energy on O and 15% on Bi. O moves furthest. So the crystal would distort at 0 K, unless zero-point motion prevents it. Heat can make such a structure stable, which harmonic phonons can't show.", "The optical frequencies at Γ are without the shift of the longitudinal modes, which takes none above the highest.", "The sums over the modes don't count as values, since they need every mode to be real. With every imaginary mode, which is 3.9% of all, taken as a real one of the same size, the sums over the zone give a mean frequency of 228 cm⁻¹, a zero-point energy of 42.4 meV per atom, and at 298 K an entropy of 31.0 and a heat capacity of 21.9 J/(K·mol of atoms).", "The remaining notes are on the crystal's structure and ground state.", "Another structure of this formula, one from the Materials Project in space group C2, lies 53 meV per atom below the crystal.", "The ground state's band edges weren't searched for again with spin–orbit coupling, so its gap with that may be too wide.", "Without spin–orbit coupling, a wide gap in r²SCAN of an oxide of Bi is typically within about 10% of the measured edge of absorption."]}, "run_times": {"this_property": ["Our DFT code, r²SCAN single point (30 atoms, 72 k-points): 35 s on 4 vCPUs (AMD EPYC).", "Our DFT code, r²SCAN single point, 70 runs: from 28 s (30 atoms, 72 k-points) to 2.3 min (60 atoms, 36 k-points) on 16 vCPUs (AMD EPYC), summing to 1.8 h.", "Our DFT code, r²SCAN DFPT permittivity and Born charges with their ground state (30 atoms, 36 k-points, further k-points of its own for the field's response): 35 s on 16 vCPUs (AMD EPYC).", "phonopy, phonon spectrum and thermal properties from given force constants (30 atoms): 8 s on 4 vCPUs (AMD EPYC).", "phonopy, phonon density of states from given force constants (30 atoms): 3 s on 4 vCPUs (AMD EPYC).", "phonopy, phonon dispersion from given force constants (30 atoms): 2 s on 4 vCPUs (AMD EPYC).", "Together these used 29 vCPU-hours."]}}